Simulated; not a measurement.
{"formula": "Tm2Ti2O7", "space_group": "Fd-3m", "property": "point defect", "of": {"defect": "O vacancy", "site": ["O", "48f", 0.4176, 0.125, 0.125]}, "method": {"name": "HSE06 supercell at one k-point, with the atoms held where r²SCAN left them after a search in PBEsol, and corrected for its size", "program": "VASP 6.6.1, with our DFT code for the band gap and the permittivities, and pydefect 0.10.1 for the correction", "known_error": "Seven anion vacancies' levels were 0.5 eV from measured ones on average."}, "notes": ["In such a compound of Ti, HSE06's gap may be too wide as well as too narrow, and the levels' depths err with it.", "The remaining notes are on the crystal's structure and ground state.", "A real form can lie above another if it is made at high pressure or temperature. DFT can also misrank two forms, as r²SCAN puts rutile above anatase, and hcp Co above bcc.", "Tm is calculated as trivalent, with its 4f electrons held in the core, so their moment and levels are left out. Its PAW file is pslibrary's, regenerated with an added f projector that was set by agreement with VASP.", "Tm's empty 4f level may really lie below the conduction band, and narrow the gap.", "The gap in r²SCAN is usually too narrow, unless a real 4f level lies inside it."], "caution": "Some of these results are doubtful; see the notes after them.", "values": {"host_band_gap_eV": 4.41, "stable_charges": [2, 0], "further_charges_may_be_stable": true, "transition_levels": [{"charges": "+2/0", "above_valence_band_eV": 3.7, "below_conduction_band_eV": 0.71}]}, "structure": {"origin_choice": 2, "cell": {"a": 9.996}, "sites": [["Tm", "16c", 0, 0, 0], ["Ti", "16d", 0.5, 0.5, 0.5], ["O", "8a", 0.125, 0.125, 0.125], ["O", "48f", 0.4176, 0.125, 0.125]], "relaxed_in": "r²SCAN", "starting_structure": "a calculated one from the Materials Project"}, "ground_state": {"method": "r²SCAN", "program": "our DFT code", "energy_above_hull_meV_per_atom": 16, "magnetic_order_without_4f_moments": "none"}, "notes_on_the_results": {"notes": ["Charges from +2 to 0 were calculated, in a supercell of 88 atoms whose images lie 10.0 Å apart. There, at one mean-value k-point, away from Γ, VASP relaxed seven defect structures with PBEsol, and then, with r²SCAN, the best at each charge that the defect held. A relaxation stops, often at its first step in the second functional, once it is predicted to gain under 4 meV more in the first or 8 meV in the second, and that gain is counted. One that runs out of steps may have up to 50 meV left. The size correction (after Kumagai and Oba) uses a static permittivity of over 200. Of two sites it is on the one that is lowest at a charge of +2, by 3.08 eV in PBEsol. Its other charges were started only there, and on another site its levels may differ.", "VASP then ran HSE06 on three of the defect's structures and on the perfect cell, with the atoms held. Those are the states that were stable in r²SCAN or might become so, and the hybrid hasn't tested any other charge. The valence-band top is the perfect cell's highest level, moved by r²SCAN's step from its k-point to the true top, and the gap of 4.4 eV is HSE06's by our DFT code. The 4f electrons of Tm are held in the core, so any band edge, level or trapping that they would bring is left out.", "As the Fermi level rises through the gap, the defect's charge goes from +2 to 0. (+2/0) lies 3.70 eV above the valence-band top and 0.71 eV below the conduction-band bottom. It takes more than one electron at once (negative U), and there the charge +1 lies 0.10 eV higher. No negative state was found to be stable in the gap.", "Counting from the valence-band top, the study from r²SCAN's energies, in the same gap, has (+2/0) at 3.57 eV.", "At a charge of +2, its 2 nearest Ti (at first 1.95 Å away) move about 0.25 Å outwards. At a charge of 0, its 2 nearest Ti (at first 1.95 Å away) move about 0.05 Å outwards.", "No run was made at a negative charge, since the search stops where PBEsol shows no level of the defect's own for more electrons, so such a state isn't ruled out. Not every starting structure settled in the search for a distortion that traps an electron at a charge of +2, so a lower state at a charge of +1 may have been missed.", "The remaining notes are on the crystal's structure and ground state.", "The crystal lies 16 meV per atom above another structure of this formula, one from the Materials Project in space group P2_1."]}, "run_times": {"this_property": ["Our DFT code, r²SCAN single point (22 atoms, 4×4×4 k-mesh): 8 s on 4 vCPUs (AMD EPYC).", "Our DFT code, HSE06 single point with band energies (22 atoms, 3×3×3 k-mesh, bands at 1 k-point): 32 s on 16 vCPUs (AMD EPYC).", "Our DFT code, r²SCAN single point with band energies (22 atoms, 4×4×4 k-mesh, bands at 4 k-points): 5 s on 4 vCPUs (AMD EPYC).", "Our DFT code, r²SCAN DFPT Γ-point phonons, permittivity and Born charges with their ground state (22 atoms, 4×4×4 k-mesh, 6×6×6 k-mesh for the field's response in a reduced basis): 6.0 min on 16 vCPUs (AMD EPYC).", "pydefect, finite-size charge corrections, 12 runs: 2 to 4 s each on 4 vCPUs, summing to 34 s.", "Its runs, timed or not, include those on the perfect crystal, and the semilocal search for the defect's structures."]}}